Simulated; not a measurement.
{"material": "amorphous Hf₅₀Nb₃₇Ta₁₃ oxide", "nominal_atomic_percent": {"Hf": 15.38, "Nb": 11.38, "O": 69.23, "Ta": 4.0}, "how_its_cells_were_made": "The learned potential PET-MAD-S 1.6 cooled 6 melts of about 104 atoms (starting temperature 4200 to 4500 K) at 92 to 290 K/ps, with its pressure corrected to DFT's, to 45% of their starting temperature, and then to 300 K in a few ps. VASP, in r²SCAN+rVV10 without spin, then relaxed each glass's atoms and volume at 0 K. Springs kept the hot anions from pairing. So fast a quench leaves more disorder than a real glass has, and the composition may really crystallise or unmix.", "cells": 6, "density": {"method": "The volume that VASP's r²SCAN+rVV10 gave after the learned potential's quench.", "known_error": "It was 4% from the measured density (root mean square) in 45 oxide glasses and dense films.", "g_per_cm3": 6.83}, "thermal_conductivity": {"method": "Calculated by the harmonic theory of Allen and Feldman, in r²SCAN+rVV10 without spin, by our plane-wave PAW DFT code. That relaxed each cell's atoms again at its volume, to 0.003 eV/Å, and found its force constants by perturbation theory, at 500 eV and Γ. They were interpolated to 4×4×4 wavevectors, with the long-ranged forces of the Born charges. A mode's diffusivity sums its couplings to the others by the heat flux, and we gave that sum's delta function a Gaussian's standard deviation of 1 to 1.1 meV, which is four spacings of the lower half of the modes. The modes have Bose–Einstein statistics, and the structure is frozen at every temperature. Anharmonicity, the long free paths of sound waves, any electrons' heat and a film's interfaces are left out.", "known_error": "It usually reads low, and it failed its check on films. For about 55 bulk oxide glasses at room temperature, it gave a median 0.8 of the measured value, and 0.65 to 1.1 for eight in ten. About a quarter of those were measured as diffusivities, which we multiplied by our own heat capacities. For 19 oxide and nitride films the median was 0.8 too, but that range was 0.5 to 1.6, and it predicted the changes between one laboratory's films no better than assuming none. In–Zn and In–Ga–Zn oxides read 0.45 to 0.75, and no oxide of Hf or Zr could be checked. Other temperatures are nearly unchecked, and the cold values can be much lower still, as Si₃N₄'s was at 100 K.", "numerical_tests": "In tests on three to fourteen oxide cells each, other k-points, a higher cutoff or HSE06 moved the value at 300 K by under 2%. Twice the atoms moved Al₂O₃'s by 2%, and SiO₂'s by −1 ± 8%. VASP's force constants, with our own sum, agreed within 3% in two cells.", "cautions": ["Some of these results are doubtful; see the notes after them."], "at_300_k_w_per_m_k": 0.706, "its_standard_error_over_the_cells": 0.03, "by_cell_at_300_k_w_per_m_k": {"1": 0.853, "2": 0.725, "3": 0.689, "4": 0.683, "5": 0.622, "6": 0.666}, "thermal_diffusivity_at_300_k_mm2_per_s": 0.313, "by_temperature_w_per_m_k": {"100 K": 0.353, "150 K": 0.482, "200 K": 0.579, "250 K": 0.652, "300 K": 0.706, "400 K": 0.777, "500 K": 0.817, "600 K": 0.842}, "notes_on_the_results": {"cautions": ["In cells 2, 3 and 6, some interpolated modes away from Γ are imaginary, and are left out."]}}, "minimum_thermal_conductivity": {"method": "Cahill and Pohl's formula, for comparison, with the speeds of sound from Voigt's averages of VASP's r²SCAN+rVV10 elastic constants. For those a learned potential proposed how the ions follow a strain.", "known_error": "For about 75 oxides and nitrides, the value at 300 K was a median 1.0 times the measured one, and 0.7 to 1.6 for eight in ten. Such cells' Young's moduli average about a fifth under the measured ones, so the speeds are probably a tenth low.", "longitudinal_and_transverse_speeds_km_per_s": [4.35, 2.37], "at_300_k_w_per_m_k": 0.81, "at_high_temperature_w_per_m_k": 0.88}, "thermodynamics": {"method": "Our harmonic sums over the same r²SCAN+rVV10 modes of our DFT code, at constant volume.", "known_error": "They weren't checked against measurements. They leave out anharmonicity, expansion, the glass transition and the configurational entropy.", "heat_capacity_j_per_g_k": {"100 K": 0.14, "150 K": 0.207, "200 K": 0.26, "250 K": 0.3, "300 K": 0.33, "400 K": 0.369, "500 K": 0.392, "600 K": 0.406}, "vibrational_entropy_at_300_k_j_per_k_and_mole_of_atoms": 20.0, "zero_point_energy_mev_per_atom": 70.3}, "vibrations": {"method": "Our sums over the same harmonic r²SCAN+rVV10 modes and Allen–Feldman diffusivities of our DFT code, with the cells pooled. A participation ratio is 1 where all atoms share a mode's energy equally.", "known_error": "They weren't checked against measurements. In four cells of various glasses, VASP's wavenumbers agreed within about 5 cm⁻¹ (root mean square). So small a cell describes the lowest band poorly, and overstates a localised mode's participation ratio.", "columns": ["per cent of the modes", "their mean diffusivity in mm²/s", "per cent of the conductivity at 300 K", "their mean participation ratio at Γ", "per cent of the infrared intensity at Γ, by the Born charges of every cell"], "by_wavenumber_per_cm": {"0 to 50": [2.1, 0.755, 6.9, 0.21, 0.1], "50 to 100": [7.9, 0.455, 15.2, 0.25, 0.6], "100 to 150": [9.2, 0.361, 13.8, 0.31, 1.5], "150 to 200": [9.0, 0.302, 11.0, 0.37, 2.9], "200 to 250": [8.8, 0.275, 9.4, 0.39, 5.0], "250 to 300": [7.7, 0.264, 7.6, 0.38, 6.9], "300 to 350": [6.8, 0.267, 6.4, 0.34, 9.3], "350 to 400": [6.5, 0.255, 5.5, 0.34, 9.2], "400 to 450": [6.9, 0.243, 5.2, 0.31, 8.6], "450 to 500": [6.2, 0.249, 4.4, 0.27, 9.1], "500 to 550": [5.0, 0.246, 3.2, 0.23, 10.6], "550 to 600": [4.1, 0.257, 2.5, 0.22, 7.5], "600 to 650": [4.4, 0.27, 2.6, 0.22, 8.3], "650 to 700": [3.8, 0.294, 2.1, 0.24, 7.2], "700 to 750": [2.6, 0.298, 1.3, 0.24, 5.2], "750 to 800": [2.4, 0.349, 1.3, 0.23, 3.1], "800 to 850": [2.8, 0.285, 1.1, 0.2, 2.0], "850 to 900": [2.1, 0.197, 0.5, 0.13, 1.5], "900 to 950": [1.4, 0.132, 0.2, 0.08, 1.2], "950 to 1000": [0.4, 0.026, 0.0, 0.04, 0.2]}}, "dielectric_response": {"method": "Perturbation theory in r²SCAN+rVV10 by our DFT code, on a shifted 2×2×2 mesh, with the ions' part from the harmonic modes at Γ. One soft mode can dominate that part in a cell, so these are medians over every cell.", "known_error": "These weren't themselves checked against measurements. In 356 oxide cells both constants were a median 2% above those of a method in VASP, whose static constant erred by about 25% against measured oxides. That one was 1.6 to 1.8 times too high for five of nine films with much La or Zr, and only 0.4 to 0.6 of the four highest measured constants, those of Nb₂O₅, SrTa₂O₆, LaLuO₃ and a bismuth borate.", "electronic_dielectric_constant": 4.25, "static_dielectric_constant": 17.8, "mean_born_charges_e": {"Hf": 5.24, "Nb": 5.72, "O": -2.42, "Ta": 5.68}}, "notes_on_the_results": {"remarks": ["1 of the 6 melts showed Bragg peaks at first, and ended amorphous only when cooled again, faster."]}, "run_times": ["r²SCAN+rVV10 relaxation, perturbation theory with a field and Allen–Feldman sums in our DFT code, 6 runs (101 to 104 atoms): 739 to 969 s each on 16 vCPUs (AMD EPYC, Intel Xeon)."]}